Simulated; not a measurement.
{"formula": "CsRb2NbTe4", "space_group": "I-42m", "property": "refractive index and optical absorption", "method": {"name": "r²SCAN+rVV10 by independent particles, moved to HSE06's gap, without excitons, local fields, phonons or spin–orbit coupling", "program": "dft", "known_error": "In our tests on 54 crystals with direct gaps over 1.2 eV, it missed the refractive index measured below the gap by 3% on average, while Abbe numbers were about a quarter too high, and absorption near the edge was often only half the measured."}, "notes": ["If p, d or f levels of Te form a band edge, spin–orbit coupling mixes them, which can brighten a weak or forbidden transition, though not one that parity forbids, and can shrink the spread between polarisations.", "The onsets share the error of HSE06's gap. In our tests on 150 semiconductors to which it gave 1 to 4 eV, HSE06 missed the measured gap by 0.3 eV on average, and was up to about 1 eV too narrow in ionic ones.", "Coordinates of k are in the reciprocal axes of the conventional cell.", "The remaining notes are on the crystal's structure and ground state.", "The gap in r²SCAN+rVV10 is typically 20 to 30% too narrow, by our tests.", "With spin–orbit coupling a gap in r²SCAN+rVV10 is usually too narrow, so it needn't be nearer the real one than the gap without."], "caution": "Some of these results are doubtful; see the notes after them.", "values": {"refractive_index_at_long_wavelengths": 2.38, "electronic_permittivity": 5.66, "refractive_index_at_589_nm": 2.9, "refractive_index_at_589_nm_by_polarisation": {"across c": 2.92, "along c": 2.87}, "birefringence_at_long_wavelengths": 0.019, "birefringence_at_589_nm": 0.051, "abbe_number": null, "onset_of_direct_absorption_at_1_per_μm_eV": 1.79, "onset_above_band_gap_eV": 0.05, "onset_of_direct_absorption_at_10_per_μm_eV": 2.24, "direct_absorption_at_589_nm_per_μm": 7.5, "efficiency_of_an_ideal_solar_cell_0.5_μm_thick_by_direct_absorption_percent": 26.5}, "structure": {"cell": {"a": 8.726, "c": 9.103}, "sites": [["Cs", "2a", 0, 0, 0], ["Rb", "4c", 0, 0.5, 0], ["Nb", "2b", 0, 0, 0.5], ["Te", "8i", 0.174, 0.174, 0.3331]], "relaxed_in": "r²SCAN+rVV10", "starting_structure": "a calculated one from the Open Quantum Materials Database"}, "ground_state": {"method": "r²SCAN+rVV10", "program": "dft", "energy_above_hull_meV_per_atom": 49, "magnetic_order": "none"}, "notes_on_the_results": {"notes": ["Every transition is moved up by 0.43 eV, which makes the least direct gap 1.74 eV, as in HSE06. That is also its band gap.", "The transition across r²SCAN+rVV10's least direct gap, at the zone-boundary point k = (0, 0, 1), is weak: its Kane energy 2|p|²/m is 0.69 eV, as a mean over polarisations (0.00 across c and 2.1 along c). The first transition at that point whose mean Kane energy is 1 eV or more lies 1.34 eV higher.", "Some polarisation reaches 1 per μm at 1.75 eV, and at 1.87 eV all of them do, a spread of 0.13 eV. By axis, it is first reached at 1.87 eV across c and 1.75 eV along c.", "Up to 9 eV, the mean ε₂, smoothed by 0.1 eV, has 6 peaks, of which the lowest in energy and the most prominent are 5.2 at 2.7 eV, 7.3 at 3.4 eV, 7.7 at 4.0 eV and 6.2 at 5.5 eV.", "Light of 589 nm lies above the direct gap, so the index there is the real part of a complex one, which we haven't tested and which can change fast with the wavelength. The mean index doesn't rise from 656 nm to 486, where it is 2.89 and 2.88, so it has no Abbe number.", "Sunlight (AM1.5G) offers 21.3 mA/cm² above the band gap of 1.74 eV, of which a film 500 nm thick on a mirror, with no reflection at its front, absorbs 20.0. With only the radiative loss of a perfect absorber with that gap, a film's efficiency would be 26.5%.", "Spin–orbit coupling, which is left out, narrows the least direct gap by 0.13 eV, and may move the onsets by as much."]}, "run_times": {"this_property": ["HSE06 single point with band energies (8 atoms, 45 k-points, bands at 3 k-points): 44 s on 16 vCPUs (Intel Xeon).", "r²SCAN+rVV10 single point with independent-particle optics (8 atoms, 75 k-points, 115 bands, k·p interpolation between the k-points): 64 s on 4 vCPUs (Intel Xeon).", "r²SCAN+rVV10 single point with independent-particle optics (8 atoms, 75 k-points, 1 k-point for the optics, 21 empty bands): 39 s on 4 vCPUs (Intel Xeon).", "Together these used 19 vCPU-minutes."]}}